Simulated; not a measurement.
{"formula": "RuO2", "space_group": "Pa-3", "property": "the elastic constants, and the bulk, shear and Young's moduli", "method": {"name": "small strains, starting from the crystal as relaxed in LDA", "program": "our DFT code", "run_in": "LDA", "as_run": ["Our DFT code strained the relaxed crystal, in LDA."], "in_general": "The cell is strained slightly along each independent direction, its atoms are relaxed, and the elastic constants are read from the stresses, in the ground state's own method and magnetic order. The moduli are Hill's means for a dense polycrystal at 0 K. They say how a perfect crystal gives at first, and nothing of when it yields or breaks. Our DFT code, VASP or ABINIT gives the forces and stresses, and our own scripts fit the constants to them. Outside our DFT code they also relax the atoms, and they correct VASP's stress for its cutoff."}, "notes": ["Our DFT code strained the relaxed crystal, in LDA."], "values": {"bulk_modulus_in_GPa": 339, "shear_modulus_in_GPa": 171, "Young's_modulus_in_GPa": 438}, "structure": {"cell": {"a": 4.779}, "sites": [["Ru", "4a", 0, 0, 0], ["O", "8c", 0.3512, 0.3512, 0.3512]], "relaxed_in": "LDA", "starting_structure": "a calculated one from the Materials Project"}, "notes_on_the_results": {"notes": ["Elastic constants in GPa (atoms relaxed under strains of about 2%): C₁₁ = 539, C₁₂ = 239, C₄₄ = 186.", "A polycrystal, by Hill's mean: bulk modulus 339 GPa, shear modulus 171 GPa, Young's modulus 438 GPa, Poisson's ratio 0.28."]}, "run_times": {"this_calculation": ["Our DFT code, LDA relaxation in a fixed cell for the elastic constants, 2 runs (12 atoms, 14×14×14 k-mesh, 4 steps): 44 to 53 s each on 16 vCPUs (AMD EPYC)."]}}